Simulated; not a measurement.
{"formula": "SrPtF6", "space_group": "P-31c", "property": "lattice thermal conductivity", "of": {"temperature_K": 300}, "method": {"name": "harmonic phonons by finite displacements in r²SCAN", "program": "Our DFT code for the forces and phonopy 4.13 for the interpolation, with our own scripts for the force constants and sums", "known_error": "In our tests of r²SCAN, 11 of 136 crystals with a measured structure had an imaginary mode, and in 7 crystals whose lowest mode was at 20i to 73i cm⁻¹, VASP's lay within 9 cm⁻¹ of it."}, "notes": ["The values leave out spin–orbit coupling.", "The remaining notes are on the crystal's structure and ground state.", "In our tests on compounds of Rh, Ir, Pd, Pt or Au with oxygen or a halogen, the gap in r²SCAN was typically 30 to 50% narrower than HSE06's, which may itself be too wide.", "With spin–orbit coupling a gap in r²SCAN is usually too narrow, so it needn't be nearer the real one than the gap without."], "caution": "The crystal's structure or ground state is in some doubt; see the notes after the results.", "values": {"conductivity_W_per_m_K": null}, "structure": {"cell": {"a": 5.304, "c": 10.307}, "sites": [["Sr", "2c", "1/3", "2/3", 0.25], ["Pt", "2b", 0, 0, 0], ["F", "12i", 0.0259, 0.3066, 0.6118]], "relaxed_in": "r²SCAN", "starting_structure": "a calculated one from the Alexandria database"}, "ground_state": {"method": "r²SCAN", "program": "our DFT code", "energy_above_hull_meV_per_atom": 36, "magnetic_order": "none"}, "notes_on_the_results": {"notes": ["No conductivity was calculated, since the Boltzmann equation needs every phonon to be real.", "There are imaginary modes at 2 of the 5 wavevectors that were calculated. The lowest calculated mode is 14i cm⁻¹ at K. It has 52% of its kinetic energy on F, 36% on Sr and 12% on Pt. So the crystal would probably distort at 0 K, unless zero-point motion prevents it. Heat can make such a structure stable, which harmonic phonons can't show.", "The remaining notes are on the crystal's structure and ground state.", "The crystal lies 36 meV per atom above another structure of this formula, one from our own calculations in space group R-3."]}, "run_times": {"this_property": ["Our DFT code, r²SCAN single point, 2 runs (16 atoms): 15 s (96 k-points) and 33 s (54 k-points) on 4 vCPUs (AMD EPYC).", "Our DFT code, r²SCAN single point, 48 runs: from 8 s (16 atoms, 96 k-points) to 26 s (32 atoms, 48 k-points) on 16 vCPUs (AMD EPYC), summing to 15 min.", "Our DFT code, r²SCAN DFPT permittivity and Born charges with their ground state (16 atoms, 48 k-points, further k-points of its own for the field's response): 16 s on 16 vCPUs (AMD EPYC).", "phonopy, phonon spectrum and thermal properties from given force constants (16 atoms): 4 s on 4 vCPUs (AMD EPYC).", "phonopy, phonon density of states from given force constants (16 atoms): 3 s on 4 vCPUs (AMD EPYC).", "Together these used 4.1 vCPU-hours."]}}